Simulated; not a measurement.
{"formula": "CuAuSe2S2", "space_group": "P2_1/m", "property": "phonon spectrum", "method": {"name": "harmonic phonons by finite displacements in r²SCAN", "program": "The DFT code for the forces and phonopy 4.13 for the interpolation, with our own scripts for the force constants and sums", "known_error": "In our tests of r²SCAN on insulators without moments, the highest optical frequency at Γ, without any longitudinal shift, was typically 1.3% from the measured one (91 crystals) and the entropy at 298 K 1.2% (62), with nine in ten within about 6 and 4%, but one soft polar mode was 30% too low."}, "notes": ["The force constants are from frozen waves at 8 distinct wavevectors, on a superlattice that is at least 9 Å across.", "The LO–TO splitting is from Born charges and ε∞ found by perturbation theory with r²SCAN.", "The optical frequencies at Γ are without the shift of the longitudinal modes.", "On a superlattice under 10 Å across the displacements may be off by 5% or more, since it has few of the long waves on which they rest.", "The sums over the modes are given whether or not the crystal survives to each temperature, and leave out anharmonicity and thermal expansion.", "An instability between the calculated wavevectors could be missed, as could a weak one to a uniform strain.", "The Debye temperature is that of a Debye spectrum with the same mean frequency, and can lie far from the usual one, which rests on the sound waves.", "The dispersion's lines are in the reciprocal axes of the conventional cell, and run from Γ up to the wave that doubles the primitive cell. A point with * is interpolated, which is least sure for the lowest branches, and can make a real mode imaginary. At ζ = 0 the longitudinal modes have their shift for that direction. On a superlattice under 10 Å across, a low mode with * can be off by half or more, as one was in our test of HfVGe.", "Wavevectors q are in the reciprocal axes of the conventional cell.", "The values leave out spin–orbit coupling.", "The remaining notes are on the crystal's structure and ground state.", "r²SCAN puts Cu's and Ag's filled d levels too high, so such a compound's gap is typically 0.6 to 1.1 eV too narrow, and can close."], "structure": {"cell": {"a": 4.584, "b": 7.113, "c": 7.873, "beta": 95.37}, "sites": [["Cu", "2e", 0.4249, 0.25, 0.3393], ["Au", "2a", 0, 0, 0], ["Se", "2e", 0.5681, 0.25, 0.6413], ["Se", "2e", 0.649, 0.25, 0.0731], ["S", "4f", 0.1209, 0.5072, 0.3014]], "relaxed_in": "r²SCAN", "starting_structure": "a calculated one from the Open Quantum Materials Database"}, "values": {"has_imaginary_modes": false, "highest_frequency_cm-1": 365, "optical_frequencies_at_gamma_cm-1": [59, 73, 78, 83, 83, 84, 92, 98, 108, 108, 110, 118, 126, 142, 168, 179, 181, 188, 200, 211, 221, 234, 235, 254, 268, 280, 302, 304, 304, 307, 312, 350, 364], "highest_longitudinal_frequency_at_gamma_cm-1": 365, "frequencies_at_zone_boundary_cm-1": {"q = (0, 0, 1/2)": [34, 37, 55, 58, 65, 76, 80, 84, 93, 94, 97, 100, 100, 116, 119, 127, 141, 163, 175, 180, 190, 203, 213, 218, 234, 237, 249, 271, 288, 292, 292, 301, 318, 320, 356, 359], "q = (1/2, 1/2, 0)": [39, 39, 55, 55, 69, 69, 84, 84, 89, 89, 105, 105, 111, 111, 116, 116, 153, 153, 184, 184, 197, 197, 216, 216, 236, 236, 261, 261, 294, 294, 301, 301, 324, 324, 342, 342], "q = (1/2, 0, 1/2)": [41, 41, 61, 62, 73, 80, 84, 84, 90, 95, 97, 99, 100, 103, 114, 129, 139, 168, 176, 178, 187, 202, 214, 217, 235, 237, 259, 271, 278, 295, 301, 303, 308, 318, 349, 364], "q = (0, 1/2, 0)": [42, 42, 50, 50, 71, 71, 79, 79, 89, 89, 106, 106, 117, 117, 121, 121, 154, 154, 183, 183, 196, 196, 217, 217, 236, 236, 258, 258, 293, 293, 304, 304, 323, 323, 344, 344], "q = (1/2, 0, 0)": [46, 47, 51, 60, 62, 68, 72, 84, 91, 91, 100, 100, 106, 110, 115, 123, 141, 167, 178, 178, 189, 201, 216, 218, 232, 236, 266, 273, 283, 294, 295, 300, 311, 315, 357, 361], "q = (1/2, 1/2, 1/2)": [52, 52, 60, 60, 73, 73, 82, 82, 91, 91, 99, 99, 111, 111, 117, 117, 155, 155, 180, 180, 199, 199, 216, 216, 236, 236, 262, 262, 285, 285, 310, 310, 322, 322, 342, 342], "q = (0, 1/2, 1/2)": [52, 52, 65, 65, 70, 70, 79, 79, 92, 92, 100, 100, 116, 116, 122, 122, 150, 150, 181, 181, 197, 197, 218, 218, 236, 236, 260, 260, 287, 287, 310, 310, 326, 326, 342, 342]}, "dispersion_cm-1": {"(ζ, 0, 0)": {"ζ = 0": [0, 0, 0, 59, 73, 78, 83, 83, 84, 92, 98, 108, 108, 110, 118, 126, 142, 168, 179, 181, 188, 200, 211, 221, 234, 235, 254, 268, 280, 302, 304, 305, 307, 312, 350, 365], "ζ = 1/4*": [33, 36, 43, 56, 65, 69, 79, 84, 88, 94, 96, 105, 107, 112, 117, 123, 142, 167, 178, 179, 188, 200, 213, 227, 229, 233, 261, 270, 281, 298, 298, 303, 309, 314, 353, 363], "ζ = 1/2": [46, 47, 51, 60, 62, 68, 72, 84, 91, 91, 100, 100, 106, 110, 115, 123, 141, 167, 178, 178, 189, 201, 216, 218, 232, 236, 266, 273, 283, 294, 295, 300, 311, 315, 357, 361]}, "(0, ζ, 0)": {"ζ = 0": [0, 0, 0, 59, 73, 78, 83, 83, 84, 95, 98, 108, 108, 110, 118, 129, 142, 168, 179, 181, 188, 200, 215, 221, 235, 235, 254, 268, 280, 302, 304, 304, 307, 312, 350, 364], "ζ = 1/4*": [22, 27, 41, 56, 67, 80, 81, 86, 89, 93, 98, 100, 112, 115, 121, 126, 146, 163, 181, 184, 189, 199, 218, 220, 230, 237, 256, 264, 286, 299, 303, 305, 312, 318, 345, 358], "ζ = 1/2": [42, 42, 50, 50, 71, 71, 79, 79, 89, 89, 106, 106, 117, 117, 121, 121, 154, 154, 183, 183, 196, 196, 217, 217, 236, 236, 258, 258, 293, 293, 304, 304, 323, 323, 344, 344]}, "(0, 0, ζ)": {"ζ = 0": [0, 0, 0, 59, 73, 78, 83, 83, 84, 92, 98, 108, 108, 110, 118, 126, 142, 168, 179, 181, 188, 200, 211, 221, 234, 235, 254, 269, 280, 302, 304, 307, 308, 312, 350, 364], "ζ = 1/4*": [21, 22, 48, 64, 67, 70, 78, 79, 91, 94, 97, 104, 110, 114, 115, 126, 145, 161, 180, 181, 187, 202, 212, 219, 234, 236, 251, 270, 283, 296, 298, 303, 316, 316, 352, 362], "ζ = 1/2": [34, 37, 55, 58, 65, 76, 80, 84, 93, 94, 97, 100, 100, 116, 119, 127, 141, 163, 175, 180, 190, 203, 213, 218, 234, 237, 249, 271, 288, 292, 292, 301, 318, 320, 356, 359]}}, "density_of_states": {"bin_width_cm-1": 20, "percent_of_modes": [0, 2, 7, 9, 13, 11, 3, 4, 3, 8, 4, 8, 2, 4, 6, 9, 2, 5, 1]}, "mean_frequency_cm-1": 177, "mean_frequency_by_element_cm-1": {"Cu": 120, "Au": 109, "Se": 157, "S": 258}, "debye_temperature_of_the_mean_frequency_K": 339, "widest_gap_cm-1": 13, "branch_groups": [{"branches": 16, "range_cm-1": [0, 129], "kinetic_energy_percent": {"Se": 32, "Au": 29, "Cu": 28, "S": 11}}, {"branches": 2, "range_cm-1": [139, 168], "kinetic_energy_percent": {"Se": 73, "Cu": 15}}, {"branches": 4, "range_cm-1": [175, 203], "kinetic_energy_percent": {"Se": 73, "Cu": 19}}, {"branches": 4, "range_cm-1": [211, 240], "kinetic_energy_percent": {"S": 42, "Se": 34, "Au": 16}}, {"branches": 8, "range_cm-1": [249, 327], "kinetic_energy_percent": {"S": 84, "Se": 10}}, {"branches": 2, "range_cm-1": [340, 365], "kinetic_energy_percent": {"S": 79, "Se": 20}}], "zero_point_energy_meV_per_atom": 32.8, "vibrational_free_energy_meV_per_atom": {"50 K": 32, "100 K": 28, "200 K": 7, "298 K": -23, "600 K": -160, "1000 K": -400}, "vibrational_entropy_J_per_K_mol_atoms": {"50 K": 4.6, "100 K": 12.6, "200 K": 25.4, "298 K": 34.3, "600 K": 51.1, "1000 K": 63.7}, "isochoric_heat_capacity_J_per_K_mol_atoms": {"50 K": 7.9, "100 K": 15.2, "200 K": 21.3, "298 K": 23.1, "600 K": 24.5, "1000 K": 24.8}, "isochoric_specific_heat_at_298_K_J_per_g_K": 0.288, "mean_on_site_force_constant_N_per_m": {"Cu": 64, "Au": 197, "Se": 143, "S": 139}, "rms_displacement_along_one_axis_at_298_K_Å": {"Cu": 0.121, "Au": 0.092, "Se": 0.103, "S": 0.103}, "rms_displacement_along_one_axis_at_0_K_Å": {"Cu": 0.052, "Au": 0.033, "Se": 0.043, "S": 0.052}, "rms_displacement_by_axis_at_298_K_Å": {"Cu": {"a": 0.14, "b": 0.112, "c": 0.11}, "Au": {"a": 0.101, "b": 0.087, "c": 0.087}, "Se": {"a": 0.11, "b": 0.1, "c": 0.099}, "S": {"a": 0.122, "b": 0.095, "c": 0.09}}}, "ground_state": {"method": "r²SCAN", "program": "dft", "energy_above_hull_meV_per_atom": 49, "magnetic_order": "none"}, "notes_on_the_results": {"notes": ["The zone's boundary is listed only where a wave doubles the cell. The softest mode there has 53% of its kinetic energy on Au and 28% on Se, and moves the atoms mostly along a."]}, "run_times": {"this_property": ["r²SCAN single point, 100 runs: from 9 s (12 atoms, 256 k-points) to 2.6 min (24 atoms, 128 k-points) on 16 vCPUs, summing to 1.7 h.", "r²SCAN DFPT permittivity and Born charges with their ground state (12 atoms, 90 k-points, further k-points of its own for the field's response): 58 s on 16 vCPUs (AMD EPYC).", "phonopy, phonon spectrum and thermal properties from given force constants (12 atoms): 3 s on 4 vCPUs (AMD EPYC).", "phonopy, phonon density of states from given force constants (12 atoms): 3 s on 4 vCPUs (AMD EPYC).", "phonopy, phonon dispersion from given force constants (12 atoms): 2 s on 4 vCPUs (AMD EPYC).", "Together these used 27 vCPU-hours."]}}